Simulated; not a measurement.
{"formula": "C8H16CdCl4N6", "space_group": "P-1", "property": "relaxed structure and formation energy", "method": {"name": "r²SCAN+rVV10", "program": "dft", "known_error": "On molecular and organic crystals with hydrogen in our tests, none with a Hubbard U, it put 14 formation energies 0.1 eV per atom below their measured enthalpies, and made volumes 5% too small, on average. Its competing phases and elements may have used any of our builds. Put on one zero, their energies agreed within 0.13 meV per atom in nine of ten, but about one magnetic run in fifty ended in another state."}, "notes": ["The hull is built from a list of measured and predicted phases of these elements, in the same method. Most of those were relaxed by a learned potential and then loosely by DFT, which in a few left the potential's cell as it was.", "The formation energy leaves out zero-point energy, which matters with so much hydrogen, and in our tests those of compounds rich in N–H bonds lay 0.06 to 0.19 eV per atom below their measured enthalpies.", "The cohesive energy is relative to free atoms, and not to free molecules.", "An organic compound can lie far above the hull and still keep, since its bonds change only over high barriers.", "The groups are judged by their atoms' distances, and leave out bonds to metals.", "A label such as C1 counts that element's sites, in the structure's order.", "The formation energy is relative to hcp Cd, graphite, N₂ molecules, H₂ molecules and Cl₂ molecules.", "Our list of phases has no other structure of this formula, so none was compared.", "In a crystal of molecules, the gap in r²SCAN+rVV10 was typically 35 to 45% narrower than by G₀W₀ in our tests."], "structure": {"cell": {"a": 7.86, "b": 9.47, "c": 9.697, "alpha": 98.08, "beta": 97.48, "gamma": 96.61}, "sites": [["Cd", "2i", 0.0837, 0.1644, 0.136], ["C", "2i", 0.1642, 0.4666, 0.6433], ["C", "2i", 0.1736, 0.3097, 0.6234], ["C", "2i", 0.3204, 0.1094, 0.6819], ["C", "2i", 0.3423, 0.716, 0.3243], ["C", "2i", 0.403, 0.3429, 0.8347], ["C", "2i", 0.4502, 0.7306, 0.1003], ["C", "2i", 0.4843, 0.3089, 0.5978], ["C", "2i", 0.4967, 0.0599, 0.7148], ["N", "2i", 0.0959, 0.5386, 0.747], ["N", "2i", 0.0949, 0.6739, 0.7248], ["N", "2i", 0.1624, 0.6848, 0.611], ["N", "2i", 0.2068, 0.5576, 0.5575], ["N", "2i", 0.3451, 0.2702, 0.6843], ["N", "2i", 0.3771, 0.8114, 0.2176], ["H", "2i", 0.0504, 0.5025, 0.8331], ["H", "2i", 0.0757, 0.254, 0.6742], ["H", "2i", 0.1532, 0.2655, 0.5115], ["H", "2i", 0.2377, 0.0889, 0.7605], ["H", "2i", 0.2528, 0.0598, 0.578], ["H", "2i", 0.2699, 0.615, 0.2678], ["H", "2i", 0.2619, 0.8437, 0.1771], ["H", "2i", 0.2648, 0.7694, 0.3954], ["H", "2i", 0.2921, 0.3318, 0.8912], ["H", "2i", 0.3454, 0.6524, 0.0395], ["H", "2i", 0.4461, 0.4558, 0.8302], ["H", "2i", 0.4472, 0.2437, 0.4938], ["H", "2i", 0.4525, 0.9865, 0.378], ["H", "2i", 0.4947, 0.8074, 0.0348], ["H", "2i", 0.4935, 0.9824, 0.7879], ["H", "2i", 0.4868, 0.4221, 0.5877], ["Cl", "2i", 0.0053, 0.6805, 0.0577], ["Cl", "2i", 0.1104, 0.0178, 0.3358], ["Cl", "2i", 0.2292, 0.9843, 0.9745], ["Cl", "2i", 0.3649, 0.3352, 0.2245]], "relaxed_in": "r²SCAN+rVV10", "before_relaxation": {"source": "a measured one from the Crystallography Open Database", "space_group": "P-1", "cell": {"a": 8.001, "b": 9.514, "c": 9.846, "alpha": 96.9, "beta": 98.16, "gamma": 96.51}, "sites": [["Cd", "2i", 0.0864, 0.1647, 0.1334], ["C", "2i", 0.1639, 0.4681, 0.6462], ["C", "2i", 0.1731, 0.31, 0.627], ["C", "2i", 0.3203, 0.1091, 0.679], ["C", "2i", 0.3508, 0.7212, 0.3283], ["C", "2i", 0.3996, 0.3361, 0.8345], ["C", "2i", 0.4478, 0.7286, 0.1042], ["C", "2i", 0.479, 0.3126, 0.601], ["C", "2i", 0.4927, 0.0588, 0.7205], ["N", "2i", 0.0969, 0.5367, 0.7467], ["N", "2i", 0.0974, 0.6738, 0.7266], ["N", "2i", 0.1664, 0.6863, 0.6158], ["N", "2i", 0.2086, 0.5585, 0.5632], ["N", "2i", 0.3427, 0.2694, 0.6852], ["N", "2i", 0.3811, 0.8118, 0.2186], ["H", "2i", 0.0594, 0.4993, 0.8137], ["H", "2i", 0.0855, 0.263, 0.6709], ["H", "2i", 0.1484, 0.2745, 0.5287], ["H", "2i", 0.2431, 0.0807, 0.7414], ["H", "2i", 0.2713, 0.0648, 0.5858], ["H", "2i", 0.2786, 0.6331, 0.2874], ["H", "2i", 0.281, 0.8407, 0.1838], ["H", "2i", 0.2934, 0.7711, 0.396], ["H", "2i", 0.3074, 0.3193, 0.8872], ["H", "2i", 0.3601, 0.6536, 0.0554], ["H", "2i", 0.4292, 0.4384, 0.839], ["H", "2i", 0.4515, 0.2606, 0.5079], ["H", "2i", 0.4706, 0.9903, 0.36], ["H", "2i", 0.4805, 0.7909, 0.0387], ["H", "2i", 0.4839, 0.9932, 0.7881], ["H", "2i", 0.4856, 0.414, 0.5945], ["Cl", "2i", 0.0089, 0.6813, 0.0578], ["Cl", "2i", 0.1147, 0.0212, 0.3335], ["Cl", "2i", 0.2232, 0.9871, 0.9742], ["Cl", "2i", 0.3578, 0.3372, 0.2187]]}}, "values": {"formation_energy_eV_per_atom": -0.264, "energy_above_hull_meV_per_atom": 243, "cohesive_energy_eV_per_atom": 4.1, "band_gap_eV": 3.83, "gap_is_direct": false, "least_direct_gap_eV": 3.84, "density_g_per_cm3": 2.13, "volume_Å3_per_atom": 10.03, "magnetic_order": "none", "covalent_groups_of_non_metals_per_formula_unit": {"C8H16N6": 1}, "dimensions_of_bonding": 0, "is_polar": false, "nearest_neighbours_Å": {"N–H": 1.03, "C–H": 1.09, "N–N": 1.3, "C–N": 1.32, "H–Cl": 2.19, "Cd–Cl": 2.54}, "neighbours": {"Cd": "5 Cl at 2.54 to 2.70 Å and 1 N at 2.56 Å [CdCl₅N octahedron, angles 81 to 96°]", "C1": "2 N at 1.32 and 1.34 Å (108° apart) and 1 C at 1.48 Å", "C2, C3, C4, C5, C6, C7 and C8": "2 H at 1.09 Å (109 to 111° apart), 1 C at 1.48 to 1.53 Å and 1 N at 1.49 to 1.51 Å (C–C–N 108 to 114°)", "N1": "1 H at 1.03 Å, 1 N at 1.33 Å and 1 C at 1.34 Å (N–N–C 109°)", "N2": "2 N at 1.30 and 1.33 Å (107° apart) and 1 Cd at 2.56 Å", "N3": "2 N at 1.30 and 1.35 Å (110° apart)", "N4": "1 C at 1.32 Å and 1 N at 1.35 Å (C–N–N 106°)", "N5": "4 C at 1.51 Å", "N6": "1 H at 1.04 Å and 3 C (1 at 1.49 and 2 at 1.50 Å)", "H1": "1 N at 1.03 Å, facing 1 Cl at 2.19 Å (N–H···Cl 147°)", "H2, H3, H4, H5, H6, H8, H9, H10, H11, H12, H13, H14, H15 and H16": "1 C at 1.09 Å", "H7": "1 N at 1.04 Å, facing 1 Cl at 2.44 Å (N–H···Cl 125°)", "Cl1 and Cl2": "1 H at 2.19 to 2.42 Å (bonded to another atom) and 1 Cd at 2.54 to 2.62 Å", "Cl3": "1 H at 2.43 Å (bonded to another atom) and 2 Cd at 2.61 and 2.70 Å (Cd–Cl–Cd 90°)", "Cl4": "1 H at 2.50 Å (bonded to another atom) and 1 Cd at 2.56 Å"}, "shortest_distances_of_other_pairs_Å": {"Cd–Cd": 3.77}, "lowest_mixture_of_other_formulas": [{"formula": "NH4Cl", "space_group": "P-43m", "share_of_atoms": 0.343, "formation_energy_eV_per_atom": -0.706, "structure_is_from": "the Materials Project"}, {"formula": "Cd(NH3)2Cl2", "space_group": "C2/m", "share_of_atoms": 0.314, "formation_energy_eV_per_atom": -0.738, "structure_is_from": "the Materials Project"}, {"formula": "C", "share_of_atoms": 0.2}, {"formula": "C3H6N6", "space_group": "P2_1/c", "share_of_atoms": 0.143, "formation_energy_eV_per_atom": -0.23}], "energy_above_that_mixture_meV_per_atom": 243}, "measured": ["Measured at an unlisted temperature: a = 8.001 Å, b = 9.514 Å, c = 9.846 Å, α = 96.90°, β = 98.16° and γ = 96.51° (Li et al., Acta Crystallographica C, 2015; COD 2019784). The relaxed volume is 3.8% smaller. In the measured cell, the relaxed fractional coordinates put every atom but H within 0.09 Å of its measured place, and every H within 0.25 Å. A measured place of H is often rough, above all where it was found with X-rays, which hardly see H and put it too near the atom that it is bonded to."], "notes_on_the_results": {"notes": ["DFT reaches this structure both by itself and after a learned potential has taken the relaxation's first steps. No distortion of lower symmetry was looked for, except any that an order of spins or orbitals brings, so the crystal may be unstable against one.", "Through its 1 N and 5 Cl, Cd shares an edge with 1 Cd. That count leaves out C.", "The strongest bonds, judged by their lengths, form separate Cd₂C₁₆N₁₂H₃₂Cl₈ groups, and the shortest contact between those is H–Cl at 2.19 Å. Between atoms other than H it is N–Cl at 3.10 Å.", "No moments survive from a start with parallel spins.", "The band gap is indirect, from a point near k = (0.39, 0.29, 0.36) to the zone-boundary point k = (0.5, 0, 0). The least direct gap lies at the zone-boundary point k = (0.5, 0, 0). Here k is in the reciprocal axes of the conventional cell."]}, "run_times": {"relaxation_and_ground_state": ["The learned potential PET-MAD, first guess at the structure, which DFT may not use (70 atoms): 27 s on 4 vCPUs (Intel Xeon).", "r²SCAN+rVV10 single point, 2 runs (70 atoms, 18 k-points, spin-polarised): 19 s each on 16 vCPUs (Intel Xeon).", "r²SCAN+rVV10 relaxation, 4 runs (70 atoms): from 37 s (12 k-points, 6 steps) to 79 s (18 k-points, 11 steps) on 16 vCPUs (Intel Xeon), summing to 3.9 min.", "r²SCAN+rVV10 single point with band energies, 2 runs (70 atoms, 18 k-points): 46 s (bands at 47 k-points) and 89 s (bands at 96 k-points) on 16 vCPUs (Intel Xeon).", "Together these used 1.8 vCPU-hours."]}}